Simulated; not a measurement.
{"material": "amorphous GaNdO₃ on Si", "family": "amorphous insulators on silicon, germanium and other cubic channels", "design": {"channel": "Si", "host": "Nd", "guest": "Ga", "share": 0.5, "nitrogen": 0}, "what": "one periodic stack of amorphous GaNdO₃ and Si(001), with two interfaces", "formula": "Ga23Nd23O85Si88", "method": "A stack is periodic, with two abrupt interfaces on Si(001), and has no native oxide, interlayer, hydrogen or fixed charge. The insulator has just enough extra anions to take the electrons of the faces' cut bonds. The insulator was melted and quenched between the faces by the learned potential PET-MAD, with every mass set to 25 u, under restraints that keep the channel whole, its back bonds free of anions, the anions apart and the film unpolarised. Then r²SCAN relaxed it for up to about eight steps at one k-point, with the channel's inner planes held, and lined up the two sides by the potentials at their atoms. The insulator's edges are medians over 6 cells of the glass alone, which PET-MAD quenched and r²SCAN relaxed. They are from PBE0 with 1/ε∞ of exact exchange, in one snapshot of PET-MAD's zero-point and 300 K vibrations. The channel's edges are HSE06's at r²SCAN's lattice, with the valence edge raised as spin–orbit coupling raises r²SCAN's. The code is our DFT code, but for the channel's lattice and spin–orbit shift and the glass's ε∞, which are VASP's.", "check_against_measurements": {"summary": "This method failed its check, against internal photoemission from one group on 12 channels and photoemission from seven groups on silicon. Between channels, a change in the insulator's conduction edge over the channel's valence edge was 0.68 eV off (root mean square), where 0.5 was allowed and predicting no change gives 0.70. A change of insulator was 0.69 eV off for electrons, against 0.64, and 0.87 for holes, against 0.92. Without silica, both were about twice as far off as predicting no change. Against internal photoemission, the conduction edges of insulators other than silica lay 0.5 eV too low on silicon, on average, and 0.5 eV too high on germanium. Barriers for holes were 0.7 eV too high on average, and Al₂O₃'s and HfO₂'s on silicon 0.9 to 2.3 eV too high. Nine of the alloy channels weren't compared, SiGe among them. The channel's gap, which the barrier for electrons subtracts, is unchecked, as are the density, the permittivity and the bonds.", "properties": {}}, "known_limit": "Where our DFT code holds a lanthanide's 4f shell in the core, it uses pslibrary's PAW files with an added f projector. That projector was set by agreement with VASP, so a repeat in VASP isn't wholly independent.", "caveats": ["The potential feels no long-range field, and it sets where the ions near the interface end up, and so the interface's dipole. Melting eight pairs again in r²SCAN moved their mean barriers by up to 0.7 eV, and the standard errors leave that out.", "A stack has a gap if r²SCAN gives it over 0.3 eV at its one k-point. The others are averaged in, and the mean is unsound if they are the majority.", "The learned potential treated Nd as La. DFT has Nd with its 4f shell in the core, so the edges leave out any 4f levels.", "By our own rule, a cell is partly crystallised if its cations' strongest Bragg peak is over half a perfect crystal's. Glassy ones have 0.15 to 0.4 of it, and some lie between.", "The hybrid's gaps of these glasses can miss those of real films by about 2 eV either way. Silica's is 9.9 eV against a measured 8.9 (Afanas'ev and Stesmans, 2000)."], "this_stack": {"electron_barrier_ev": 1.033, "hole_barrier_ev": 3.011, "r2scan_gap_at_one_k_point_ev": 1.192}, "mean_of_all_stacks": {"electron_barrier_ev": 1.195, "hole_barrier_ev": 2.85, "percent_with_a_gap": 80.0}, "partly_crystallised": false, "strongest_bragg_peak_of_the_cations": 0.185, "mean_atom_of_the_channel_faces": {"bonds_to_insulator_anions": 2.0, "bonds_to_insulator_cations": 0.0, "bonds_along_the_face": 0.0, "share_with_under_four_bonds": 0.0}, "largest_force_left_ev_angstrom": 0.069, "quench_ps": 14.4, "structure_from_learned_potential": {"lattice_angstrom": [[10.88, 0.0, 0.0], [0.0, 10.88, 0.0], [0.0, 0.0, 31.966]], "sites_fractional": [["Si", 0.0133, 0.026, 0.4242], ["Si", 0.2351, 0.2273, 0.4271], ["Si", 0.0247, 0.5107, 0.4263], ["Si", 0.2187, 0.7339, 0.4266], ["Si", 0.5224, 0.0112, 0.4271], ["Si", 0.7067, 0.2421, 0.4317], ["Si", 0.506, 0.5201, 0.4233], ["Si", 0.7298, 0.7127, 0.4266], ["Si", 0.1304, 0.3706, 0.3837], ["Si", 0.3762, 0.117, 0.3848], ["Si", 0.1156, 0.8761, 0.3831], ["Si", 0.369, 0.6351, 0.3831], ["Si", 0.6129, 0.3735, 0.3826], ["Si", 0.8645, 0.1386, 0.388], ["Si", 0.6331, 0.8716, 0.3857], ["Si", 0.8754, 0.6136, 0.3839], ["Si", 0.9967, 0.2513, 0.3419], ["Si", 0.2488, 0.9964, 0.3411], ["Si", 0.9944, 0.7469, 0.3409], ["Si", 0.2519, 0.4999, 0.3409], ["Si", 0.4937, 0.2457, 0.3403], ["Si", 0.7535, 0.0018, 0.3426], ["Si", 0.5012, 0.7546, 0.3412], ["Si", 0.7474, 0.4941, 0.3407], ["Si", 0.125, 0.125, 0.2978], ["Si", 0.375, 0.375, 0.2978], ["Si", 0.125, 0.625, 0.2978], ["Si", 0.375, 0.875, 0.2978], ["Si", 0.625, 0.125, 0.2978], ["Si", 0.875, 0.375, 0.2978], ["Si", 0.625, 0.625, 0.2978], ["Si", 0.875, 0.875, 0.2978], ["Si", 0.0, 0.0, 0.2553], ["Si", 0.25, 0.25, 0.2553], ["Si", 0.0, 0.5, 0.2553], ["Si", 0.25, 0.75, 0.2553], ["Si", 0.5, 0.0, 0.2553], ["Si", 0.75, 0.25, 0.2553], ["Si", 0.5, 0.5, 0.2553], ["Si", 0.75, 0.75, 0.2553], ["Si", 0.125, 0.375, 0.2127], ["Si", 0.375, 0.125, 0.2127], ["Si", 0.125, 0.875, 0.2127], ["Si", 0.375, 0.625, 0.2127], ["Si", 0.625, 0.375, 0.2127], ["Si", 0.875, 0.125, 0.2127], ["Si", 0.625, 0.875, 0.2127], ["Si", 0.875, 0.625, 0.2127], ["Si", 0.0, 0.25, 0.1702], ["Si", 0.25, 0.0, 0.1702], ["Si", 0.0, 0.75, 0.1702], ["Si", 0.25, 0.5, 0.1702], ["Si", 0.5, 0.25, 0.1702], ["Si", 0.75, 0.0, 0.1702], ["Si", 0.5, 0.75, 0.1702], ["Si", 0.75, 0.5, 0.1702], ["Si", 0.125, 0.125, 0.1276], ["Si", 0.375, 0.375, 0.1276], ["Si", 0.125, 0.625, 0.1276], ["Si", 0.375, 0.875, 0.1276], ["Si", 0.625, 0.125, 0.1276], ["Si", 0.875, 0.375, 0.1276], ["Si", 0.625, 0.625, 0.1276], ["Si", 0.875, 0.875, 0.1276], ["Si", 0.005, 0.9918, 0.0862], ["Si", 0.2554, 0.2481, 0.0845], ["Si", 0.0024, 0.4958, 0.084], ["Si", 0.2629, 0.7403, 0.086], ["Si", 0.5017, 0.9951, 0.0846], ["Si", 0.7601, 0.2436, 0.085], ["Si", 0.5085, 0.4891, 0.0853], ["Si", 0.7541, 0.7496, 0.0843], ["Si", 0.1238, 0.3633, 0.041], ["Si", 0.386, 0.1269, 0.0419], ["Si", 0.1402, 0.8705, 0.0466], ["Si", 0.3806, 0.6049, 0.0424], ["Si", 0.6424, 0.3719, 0.0424], ["Si", 0.8798, 0.1089, 0.0425], ["Si", 0.623, 0.8666, 0.041], ["Si", 0.8832, 0.6273, 0.0414], ["Si", 0.0222, 0.2112, 0.0005], ["Si", 0.2393, 0.016, 0.0037], ["Si", 0.0433, 0.7263, 0.0041], ["Si", 0.2386, 0.4962, 0.9987], ["Si", 0.5438, 0.2239, 0.0016], ["Si", 0.7369, 0.0043, 0.9991], ["Si", 0.5221, 0.7113, 0.0008], ["Si", 0.7441, 0.5197, 0.9993], ["O", 0.6437, 0.1178, 0.986], ["O", 0.4785, 0.7782, 0.6671], ["O", 0.9343, 0.1732, 0.8144], ["Nd", 0.9112, 0.4567, 0.6293], ["Nd", 0.1956, 0.995, 0.5069], ["Ga", 0.4163, 0.4418, 0.7596], ["Ga", 0.3835, 0.3325, 0.9234], ["O", 0.1256, 0.6185, 0.438], ["O", 0.5407, 0.243, 0.5911], ["O", 0.5673, 0.2431, 0.6837], ["Nd", 0.0959, 0.1913, 0.8918], ["Ga", 0.8256, 0.7327, 0.8399], ["O", 0.4553, 0.9832, 0.8152], ["Ga", 0.8951, 0.4498, 0.7439], ["O", 0.4395, 0.4768, 0.4662], ["O", 0.7649, 0.339, 0.7427], ["O", 0.6301, 0.4779, 0.6348], ["Nd", 0.7927, 0.5025, 0.5087], ["Ga", 0.7982, 0.9594, 0.6903], ["O", 0.6631, 0.9948, 0.5384], ["O", 0.2944, 0.9029, 0.882], ["O", 0.6722, 0.9967, 0.6554], ["O", 0.4294, 0.82, 0.5476], ["O", 0.8071, 0.5924, 0.7413], ["O", 0.9445, 0.4318, 0.7978], ["Nd", 0.9538, 0.7429, 0.727], ["O", 0.1622, 0.7933, 0.7108], ["O", 0.2903, 0.1689, 0.6821], ["O", 0.8573, 0.91, 0.5968], ["O", 0.7856, 0.9413, 0.9551], ["O", 0.7901, 0.7321, 0.4727], ["O", 0.9956, 0.9508, 0.7612], ["Ga", 0.5726, 0.5668, 0.5902], ["O", 0.9067, 0.397, 0.5583], ["Ga", 0.5251, 0.3454, 0.6377], ["Ga", 0.4338, 0.1749, 0.7124], ["O", 0.1321, 0.1126, 0.986], ["O", 0.621, 0.611, 0.4386], ["Nd", 0.2506, 0.7312, 0.9274], ["Nd", 0.7083, 0.1156, 0.5973], ["O", 0.5435, 0.9851, 0.9072], ["O", 0.3601, 0.3773, 0.6396], ["Ga", 0.8053, 0.7458, 0.6069], ["Nd", 0.4004, 0.1974, 0.8305], ["O", 0.4717, 0.0106, 0.7201], ["Ga", 0.2797, 0.4816, 0.6], ["O", 0.1415, 0.6958, 0.8736], ["O", 0.7451, 0.8349, 0.7233], ["O", 0.0523, 0.7357, 0.6212], ["Ga", 0.5599, 0.6316, 0.8147], ["Nd", 0.3349, 0.7061, 0.7343], ["Ga", 0.922, 0.8728, 0.9256], ["O", 0.4027, 0.6162, 0.5962], ["O", 0.4724, 0.9436, 0.4686], ["O", 0.13, 0.1182, 0.4387], ["O", 0.4379, 0.3603, 0.8722], ["Nd", 0.7302, 0.085, 0.8818], ["O", 0.8463, 0.7462, 0.8985], ["O", 0.2867, 0.4511, 0.9526], ["O", 0.8233, 0.6552, 0.6539], ["Nd", 0.1069, 0.5211, 0.8328], ["Nd", 0.3604, 0.6308, 0.5158], ["O", 0.1908, 0.3193, 0.8315], ["O", 0.3932, 0.2715, 0.7571], ["Ga", 0.0222, 0.9021, 0.6199], ["O", 0.0236, 0.4021, 0.8904], ["O", 0.5344, 0.4704, 0.7989], ["O", 0.88, 0.6721, 0.5587], ["Nd", 0.1054, 0.3552, 0.5288], ["O", 0.0689, 0.1983, 0.7413], ["Ga", 0.7369, 0.242, 0.6983], ["O", 0.8087, 0.4742, 0.9572], ["Nd", 0.4734, 0.3001, 0.513], ["Nd", 0.6288, 0.9492, 0.7791], ["Ga", 0.515, 0.9441, 0.6695], ["O", 0.7847, 0.287, 0.8882], ["O", 0.9661, 0.25, 0.9553], ["O", 0.6395, 0.6234, 0.9848], ["O", 0.4996, 0.2918, 0.9604], ["O", 0.7866, 0.0953, 0.7276], ["O", 0.5854, 0.5017, 0.5386], ["Nd", 0.7367, 0.3656, 0.8208], ["Nd", 0.6422, 0.6346, 0.7002], ["O", 0.2763, 0.271, 0.4732], ["Nd", 0.197, 0.3734, 0.6972], ["O", 0.4641, 0.7487, 0.9558], ["O", 0.0654, 0.8594, 0.5438], ["O", 0.6422, 0.1643, 0.823], ["O", 0.6321, 0.7285, 0.596], ["Ga", 0.102, 0.2157, 0.7987], ["O", 0.9798, 0.4521, 0.4705], ["O", 0.1497, 0.0071, 0.6295], ["O", 0.263, 0.7829, 0.472], ["O", 0.0008, 0.4544, 0.6995], ["O", 0.6103, 0.1277, 0.4432], ["O", 0.1435, 0.6161, 0.9887], ["O", 0.1446, 0.1562, 0.5496], ["O", 0.311, 0.1691, 0.9095], ["O", 0.7163, 0.3155, 0.4758], ["Ga", 0.9253, 0.1036, 0.7623], ["O", 0.9761, 0.9963, 0.8918], ["O", 0.729, 0.88, 0.84], ["O", 0.0354, 0.8008, 0.9596], ["O", 0.1302, 0.4252, 0.622], ["O", 0.8096, 0.2571, 0.6474], ["O", 0.446, 0.9689, 0.6173], ["O", 0.3906, 0.0888, 0.5351], ["Ga", 0.3794, 0.8465, 0.834], ["O", 0.3205, 0.3952, 0.5509], ["Nd", 0.1527, 0.0016, 0.7045], ["Ga", 0.0583, 0.701, 0.5656], ["Ga", 0.5015, 0.9623, 0.5255], ["Nd", 0.8513, 0.8822, 0.5188], ["O", 0.9558, 0.9327, 0.6757], ["Ga", 0.3807, 0.0119, 0.917], ["Nd", 0.3008, 0.1431, 0.6028], ["O", 0.9771, 0.975, 0.4702], ["O", 0.4715, 0.7168, 0.8567], ["O", 0.1832, 0.0837, 0.8242], ["O", 0.4577, 0.5233, 0.7118], ["O", 0.9598, 0.7199, 0.8066], ["O", 0.5394, 0.736, 0.7695], ["O", 0.169, 0.5837, 0.5498], ["Ga", 0.4646, 0.7947, 0.605], ["Ga", 0.8885, 0.3736, 0.9224], ["O", 0.2531, 0.5031, 0.7597], ["Nd", 0.6256, 0.7725, 0.9063], ["Nd", 0.093, 0.8851, 0.8309], ["O", 0.299, 0.9466, 0.9635], ["O", 0.7081, 0.6095, 0.8425], ["O", 0.2639, 0.7904, 0.7973]]}, "structure_after_r2scan": {"lattice_angstrom": [[10.88, 0.0, 0.0], [0.0, 10.88, 0.0], [0.0, 0.0, 31.966]], "sites_fractional": [["Si", 0.0101, 0.033, 0.4242], ["Si", 0.2347, 0.2333, 0.4261], ["Si", 0.0217, 0.5176, 0.4267], ["Si", 0.2157, 0.7418, 0.4279], ["Si", 0.5181, 0.022, 0.4259], ["Si", 0.7011, 0.2534, 0.432], ["Si", 0.502, 0.5293, 0.424], ["Si", 0.7271, 0.7208, 0.4255], ["Si", 0.1272, 0.3765, 0.3841], ["Si", 0.3732, 0.1232, 0.3832], ["Si", 0.1124, 0.8813, 0.3837], ["Si", 0.3656, 0.6426, 0.3836], ["Si", 0.6074, 0.3806, 0.3827], ["Si", 0.8616, 0.1463, 0.3886], ["Si", 0.6296, 0.8786, 0.3855], ["Si", 0.8729, 0.619, 0.3838], ["Si", 0.9974, 0.2533, 0.3419], ["Si", 0.248, 0.9972, 0.3408], ["Si", 0.9957, 0.7485, 0.3408], ["Si", 0.2526, 0.5025, 0.3412], ["Si", 0.4951, 0.2481, 0.3397], ["Si", 0.7543, 0.0048, 0.3425], ["Si", 0.5012, 0.7562, 0.3411], ["Si", 0.7471, 0.496, 0.3408], ["Si", 0.125, 0.125, 0.2978], ["Si", 0.375, 0.375, 0.2978], ["Si", 0.125, 0.625, 0.2978], ["Si", 0.375, 0.875, 0.2978], ["Si", 0.625, 0.125, 0.2978], ["Si", 0.875, 0.375, 0.2978], ["Si", 0.625, 0.625, 0.2978], ["Si", 0.875, 0.875, 0.2978], ["Si", 0.0, 0.0, 0.2553], ["Si", 0.25, 0.25, 0.2553], ["Si", 0.0, 0.5, 0.2553], ["Si", 0.25, 0.75, 0.2553], ["Si", 0.5, 0.0, 0.2553], ["Si", 0.75, 0.25, 0.2553], ["Si", 0.5, 0.5, 0.2553], ["Si", 0.75, 0.75, 0.2553], ["Si", 0.125, 0.375, 0.2127], ["Si", 0.375, 0.125, 0.2127], ["Si", 0.125, 0.875, 0.2127], ["Si", 0.375, 0.625, 0.2127], ["Si", 0.625, 0.375, 0.2127], ["Si", 0.875, 0.125, 0.2127], ["Si", 0.625, 0.875, 0.2127], ["Si", 0.875, 0.625, 0.2127], ["Si", 0.0, 0.25, 0.1702], ["Si", 0.25, 0.0, 0.1702], ["Si", 0.0, 0.75, 0.1702], ["Si", 0.25, 0.5, 0.1702], ["Si", 0.5, 0.25, 0.1702], ["Si", 0.75, 0.0, 0.1702], ["Si", 0.5, 0.75, 0.1702], ["Si", 0.75, 0.5, 0.1702], ["Si", 0.125, 0.125, 0.1276], ["Si", 0.375, 0.375, 0.1276], ["Si", 0.125, 0.625, 0.1276], ["Si", 0.375, 0.875, 0.1276], ["Si", 0.625, 0.125, 0.1276], ["Si", 0.875, 0.375, 0.1276], ["Si", 0.625, 0.625, 0.1276], ["Si", 0.875, 0.875, 0.1276], ["Si", 0.0027, 0.994, 0.0856], ["Si", 0.2514, 0.2511, 0.0837], ["Si", 0.0012, 0.4975, 0.0831], ["Si", 0.2593, 0.743, 0.0851], ["Si", 0.5004, 0.9954, 0.0841], ["Si", 0.7572, 0.2463, 0.0847], ["Si", 0.505, 0.4926, 0.0849], ["Si", 0.7519, 0.7517, 0.0834], ["Si", 0.1207, 0.3672, 0.0381], ["Si", 0.3806, 0.1264, 0.042], ["Si", 0.1362, 0.8726, 0.0448], ["Si", 0.3764, 0.6081, 0.041], ["Si", 0.6375, 0.3747, 0.0421], ["Si", 0.8754, 0.1111, 0.0417], ["Si", 0.6192, 0.8675, 0.0388], ["Si", 0.8805, 0.6288, 0.04], ["Si", 0.0156, 0.2124, 0.9985], ["Si", 0.2348, 0.0192, 0.0018], ["Si", 0.0386, 0.7305, 0.0013], ["Si", 0.2358, 0.5031, 0.9953], ["Si", 0.5346, 0.2274, 0.0021], ["Si", 0.7304, 0.0105, 0.9974], ["Si", 0.5156, 0.7125, 0.9979], ["Si", 0.7385, 0.5221, 0.9983], ["O", 0.6355, 0.1234, 0.9859], ["O", 0.4584, 0.7977, 0.6667], ["O", 0.9311, 0.1874, 0.8128], ["Nd", 0.892, 0.4537, 0.63], ["Nd", 0.1837, 0.0217, 0.507], ["Ga", 0.4145, 0.4595, 0.7515], ["Ga", 0.381, 0.3388, 0.9208], ["O", 0.1227, 0.6253, 0.4382], ["O", 0.5215, 0.26, 0.5879], ["O", 0.5521, 0.2522, 0.6803], ["Nd", 0.0849, 0.1904, 0.889], ["Ga", 0.8093, 0.7556, 0.8364], ["O", 0.4423, 0.0087, 0.8147], ["Ga", 0.8683, 0.4651, 0.7434], ["O", 0.435, 0.4924, 0.4678], ["O", 0.7349, 0.3569, 0.7418], ["O", 0.6244, 0.4875, 0.6334], ["Nd", 0.7851, 0.5199, 0.5071], ["Ga", 0.7925, 0.9792, 0.6893], ["O", 0.6541, 0.0084, 0.5353], ["O", 0.2801, 0.9149, 0.8786], ["O", 0.6599, 0.0059, 0.657], ["O", 0.4312, 0.8287, 0.5468], ["O", 0.7978, 0.6142, 0.7362], ["O", 0.9037, 0.453, 0.7993], ["Nd", 0.9445, 0.7664, 0.7289], ["O", 0.1515, 0.807, 0.7078], ["O", 0.2758, 0.1783, 0.6794], ["O", 0.8416, 0.9324, 0.5937], ["O", 0.7777, 0.9572, 0.9515], ["O", 0.7847, 0.7451, 0.4717], ["O", 0.9908, 0.9638, 0.7599], ["Ga", 0.5713, 0.584, 0.5899], ["O", 0.8989, 0.4251, 0.5579], ["Ga", 0.5142, 0.3606, 0.6357], ["Ga", 0.4176, 0.1904, 0.7097], ["O", 0.1274, 0.1158, 0.9842], ["O", 0.6221, 0.6153, 0.438], ["Nd", 0.24, 0.7488, 0.9248], ["Nd", 0.6756, 0.115, 0.598], ["O", 0.5318, 0.994, 0.9047], ["O", 0.3478, 0.3887, 0.6393], ["Ga", 0.8214, 0.757, 0.6058], ["Nd", 0.3809, 0.2154, 0.8259], ["O", 0.459, 0.0281, 0.7199], ["Ga", 0.2723, 0.497, 0.6004], ["O", 0.1327, 0.7038, 0.8697], ["O", 0.7412, 0.8537, 0.7223], ["O", 0.0124, 0.7598, 0.6167], ["Ga", 0.5448, 0.6549, 0.8098], ["Nd", 0.3272, 0.721, 0.7297], ["Ga", 0.9124, 0.8836, 0.9233], ["O", 0.3973, 0.6292, 0.5952], ["O", 0.4618, 0.9556, 0.4667], ["O", 0.1312, 0.122, 0.4385], ["O", 0.4555, 0.3534, 0.8714], ["Nd", 0.7058, 0.096, 0.8764], ["O", 0.8267, 0.7653, 0.8951], ["O", 0.2838, 0.4608, 0.9487], ["O", 0.8172, 0.648, 0.6487], ["Nd", 0.0661, 0.525, 0.8374], ["Nd", 0.3558, 0.6431, 0.5173], ["O", 0.1815, 0.3462, 0.8247], ["O", 0.3858, 0.2897, 0.7544], ["Ga", 0.011, 0.9312, 0.6129], ["O", 0.0103, 0.3983, 0.8903], ["O", 0.5128, 0.4927, 0.797], ["O", 0.8711, 0.6984, 0.5512], ["Nd", 0.0933, 0.3828, 0.5316], ["O", 0.0658, 0.2053, 0.7391], ["Ga", 0.7202, 0.2558, 0.6974], ["O", 0.8036, 0.4746, 0.9565], ["Nd", 0.4618, 0.3174, 0.5134], ["Nd", 0.6121, 0.9723, 0.7756], ["Ga", 0.5003, 0.9615, 0.6695], ["O", 0.7662, 0.2952, 0.8848], ["O", 0.9555, 0.2433, 0.9528], ["O", 0.6335, 0.6242, 0.9831], ["O", 0.4836, 0.2923, 0.9613], ["O", 0.7776, 0.1118, 0.7278], ["O", 0.5838, 0.5211, 0.5379], ["Nd", 0.7023, 0.3798, 0.8198], ["Nd", 0.6407, 0.6647, 0.6927], ["O", 0.2805, 0.2755, 0.4719], ["Nd", 0.1738, 0.3781, 0.6943], ["O", 0.4557, 0.7469, 0.9524], ["O", 0.0583, 0.8893, 0.5465], ["O", 0.6272, 0.1772, 0.8174], ["O", 0.6288, 0.743, 0.6021], ["Ga", 0.0953, 0.23, 0.7964], ["O", 0.9762, 0.4623, 0.4716], ["O", 0.1447, 0.0229, 0.6264], ["O", 0.2576, 0.79, 0.4738], ["O", 0.9754, 0.4421, 0.6994], ["O", 0.6056, 0.1378, 0.443], ["O", 0.1429, 0.6251, 0.9847], ["O", 0.1384, 0.1831, 0.5494], ["O", 0.2978, 0.1818, 0.9052], ["O", 0.709, 0.3303, 0.4756], ["Ga", 0.9191, 0.1161, 0.7613], ["O", 0.9788, 0.9994, 0.8885], ["O", 0.7161, 0.9043, 0.8355], ["O", 0.0265, 0.8047, 0.9564], ["O", 0.1186, 0.441, 0.6207], ["O", 0.789, 0.2606, 0.6453], ["O", 0.4492, 0.9916, 0.615], ["O", 0.3792, 0.0979, 0.5346], ["Ga", 0.3697, 0.8663, 0.8297], ["O", 0.3104, 0.4177, 0.5496], ["Nd", 0.1382, 0.0125, 0.7001], ["Ga", 0.0481, 0.7222, 0.5617], ["Ga", 0.4919, 0.974, 0.5231], ["Nd", 0.8386, 0.8982, 0.5174], ["O", 0.9475, 0.9539, 0.6722], ["Ga", 0.3683, 0.0248, 0.9128], ["Nd", 0.2938, 0.1607, 0.601], ["O", 0.9728, 0.9876, 0.471], ["O", 0.459, 0.7375, 0.8534], ["O", 0.1749, 0.1029, 0.825], ["O", 0.4749, 0.5504, 0.709], ["O", 0.9473, 0.739, 0.8049], ["O", 0.5234, 0.7663, 0.7669], ["O", 0.1612, 0.606, 0.5491], ["Ga", 0.463, 0.8104, 0.6042], ["Ga", 0.8726, 0.3672, 0.9214], ["O", 0.251, 0.5184, 0.7431], ["Nd", 0.6086, 0.788, 0.902], ["Nd", 0.0895, 0.8938, 0.8284], ["O", 0.2918, 0.9544, 0.9599], ["O", 0.6895, 0.6347, 0.8396], ["O", 0.2561, 0.8149, 0.7918]]}, "definitions": "The barrier for holes is the channel's valence edge less the insulator's, and that for electrons is the insulator's conduction edge less the channel's. By our own rule, the glass's valence edge passes over one filled level for every 20 anions, which in oxides usually puts it 0.2 to 0.7 eV under the highest, and with nitrogen can put it further. Its conduction edge passes over up to as many empty levels that are spread over fewer than ten atoms.", "run_times": ["r²SCAN and HSE06 on the channel's crystal in our DFT code (8 atoms): 26 s on 16 vCPUs (Intel Xeon).", "melt, quench and vibrations of the glass with PET-MAD, 6 runs (105 atoms): 993 to 2,172 s each on 4 vCPUs (AMD EPYC, Intel Xeon).", "r²SCAN relaxation of the glass in our DFT code, 6 runs (105 atoms): 308 to 794 s each on 16 vCPUs (AMD EPYC, Intel Xeon).", "levels of the glass in our DFT code, once with HSE06 and twice with dielectric-dependent PBE0, 6 runs (105 atoms): 303 to 572 s each on 16 vCPUs (AMD EPYC, Intel Xeon).", "melt and quench of the insulator on the channel with PET-MAD, 10 runs (219 atoms): 493 to 1,803 s each on 16 vCPUs (AMD EPYC, Intel Xeon).", "r²SCAN relaxation of the stack in our DFT code, 10 runs (219 atoms): 179 to 443 s each on 16 vCPUs (Intel Xeon)."]}